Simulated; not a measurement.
{"film": "amorphous In–Ga oxide (In:Ga = 2:1)", "defect": "an oxygen vacancy", "method": "Plane-wave PAW DFT in VASP 6.6.1, with the potentials In_d, Ga_d_GW, Zn, O and H, at 450 eV, in a periodic amorphous cell of about 72 metal atoms, made self-consistent at the one k-point (¼, ¼, ¼). Each run begins with a rough one in PBEsol, which in a charged cell gives a BRMIX warning, as it starts from neutral atoms. Every run is a single point at a structure that r²SCAN relaxed in our DFT code, in a cell that a learned potential had quenched. A defect's structure is a minimum from a search about one site. It needn't be the lowest there, nor its charge the stable one. The cell has one defect for about 100 O, and a uniform background cancels any charge. Its O are matched to the perfect film's by the least movement, which also names any vacant site, and a distance from the defect is from the nearest of that site and its H. r²SCAN and LAK are meta-GGAs, and HSE06 is a screened hybrid. A shift is a core electron's binding energy, as XPS sees it, less its element's mean in the perfect cell. An initial-state shift has no hole, and is that of the depth of r²SCAN's 1s level, for the metals too. A shift with the hole comes from the cost in total energy of taking an electron from one atom's O 1s, In 3d, Ga 2p or Zn 2p shell and out of the cell, while the valence electrons relax, without spin, and the atoms and the other core electrons are held. That cost less the 1s level's depth is set against its mean over eight O, or two atoms of that metal, drawn at random from the perfect cell, and the difference is added to the initial-state shift. A defect's cell is aligned with the perfect one on the levels of the half of the atoms that lie furthest from the defect. The atoms described are any hydroxyl's O, the nearest metal to any H on metal and, where electrons are trapped, the nearby metal or pair of metals whose spheres gain most s electrons in r²SCAN. Beside an H, those must also match the metals that hold the electrons in our DFT code. If that leaves no O or no metal, the most changed one is added, which is that within 4 Å whose 1s level the defect moves most, up or down. In, Ga and Zn count as bonded to O within 2.65, 2.35 and 2.5 Å, and to H within 2.45, 2.2 and 2.25, and H to O within 1.3.", "film's_making": "The film is modelled by 8 cubic, periodic and stoichiometric cells of 180 atoms, with no surface and no hydrogen of their own. A learned potential cooled each from a melt, at 10 K/ps from 1,900 to 700 K, at no pressure. r²SCAN relaxed the cells to zero pressure, though a cube keeps a shear stress of about 1 GPa, and aged them: it put a vacancy (neutral, and +2) or a proton at each O, or a hydride beside each metal atom, relaxed, undid that and relaxed again, and kept any form that was over 0.04 eV lower with no O–O or metal–metal bond. A wider search can still find lower ones. A sputtered or ALD film isn't made so, and its structure may differ.", "known_errors": "An initial-state shift can have the wrong sign beside a defect: in our first 450 or so defects, r²SCAN's hole added 0.4 to 1.0 eV at a hydroxyl, and took 0.3 to 1.0 eV from a metal with trapped electrons, 0.2 ± 0.1 from a hydride's metal and 0.1 ± 0.2 from an O beside a vacancy. Beside a charged defect that was alone, with no free carriers, the shifts would be roughly 0.2 eV higher for each positive charge and lower for each negative one, which can be 100% of them, and that isn't added. The few drawn atoms leave the zero of the shifts with a hole unsure by about 0.04 eV, or 8% of a shift of 0.5 eV. In five defects' cells, a cutoff of 600 eV or four k-points moved r²SCAN's shifts by at most 0.01 eV, or 2% of their mean size. Between gases, such shifts were within about 5% of those of PySCF with all electrons, though each metal had only two or three gases. No larger cell was tried, and no second code has repeated a film.", "lab_check": "Against hydroxyls' measured O 1s shifts in eight crystalline hydroxides and oxyhydroxides, r²SCAN's were 14% (0.16 eV) off on average, mostly too small, which passes our bar of 25%. LAK's and HSE06's were 12% off. In amorphous InGaZnO₄, ZnGa₂O₄ and ZnAl₂O₄, seven separations of O 1s from a metal's line, less the same in that metal's own oxide, were 92% (0.23 eV) off in r²SCAN, which misses that bar, though the sources themselves scatter by 0.1 to 0.3 eV. The shifts of metal–metal bonds in GaSe and InSe had the right sign and were 33% too small, but are too few for a test. No shift at a vacancy or a hydride was checked.", "series": "XPS shifts: oxygen vacancies in amorphous In–Ga oxide (In:Ga = 2:1)", "cell": {"name": "cell 4, site 168", "atoms_with_no_defect": "In48 Ga24 O108", "side_Å": 13.19, "film's_density_g/cm³": 6.44}, "charge": "0", "metals_about_the_vacant_site_in_the_perfect_film": "InGa2", "atoms_within_4_Å_of_the_defect_or_described_below,_by_their_numbers_in_this_cell,_xyz_in_Å": "the vacant site: 0.00 0.00 0.00; In 34: 0.93 -0.80 -1.25; Ga 69: 1.27 -0.24 1.32; O 145: -0.25 -1.53 1.92; Ga 71: -1.98 -0.92 1.60; O 115: -0.77 -0.48 -2.60; O 170: 2.14 1.42 1.18; O 87: -2.08 0.86 1.85; O 72: 0.00 -2.86 -0.85; Ga 55: -2.22 0.54 -1.94; O 116: 0.08 3.19 -0.01; O 91: -3.21 0.12 -0.43; O 146: 3.08 -0.36 -0.93; O 176: 2.54 -1.87 1.09; O 150: -1.86 2.28 -2.04; In 42: 0.15 2.97 -2.05; O 126: -2.71 -2.33 0.65; O 147: 1.91 0.06 -3.09; O 168: 1.91 -0.22 3.12; In 21: 1.06 -3.43 1.03; O 125: 2.29 2.64 -1.68; Ga 64: -1.74 -3.58 -0.34", "about_this_form": ["This form is a minimum in r²SCAN, but not in HSE06. Relaxing it in HSE06 in our DFT code led to another structure, with a move of 0.8 Å and a formation energy about 0.1 eV lower. All values here, HSE06's included, are at r²SCAN's structure.", "In r²SCAN this form's highest filled level lies over the conduction edge or within 0.3 eV of it, so in a larger cell the band may take its electrons."], "atoms": [{"line": "O 1s of atom 145", "is": "the most changed O within 4 Å", "neighbours_(and_how_many_O_each_metal_has)": "Ga at 1.86 Å (4 O), Ga at 2.08 Å (4 O), In at 2.13 Å (5 O), In at 2.47 Å (6 O)", "from_the_defect_Å": 2.46, "in_the_perfect_film": "Ga at 1.94 Å (5 O), Ga at 2.07 Å (5 O), In at 2.08 Å (5 O), In at 2.36 Å (6 O)", "moved_from_there_Å": 0.08, "initial-state_shift_in_r²SCAN_eV": 0.47, "of_which_the_change_from_the_perfect_film_eV": 0.54, "shift_with_the_hole_eV": {"r²SCAN": 0.32, "LAK": 0.27, "HSE06": 0.29}}, {"line": "In 3d of atom 34", "is": "a metal with a share of the trapped electrons", "neighbours": "O at 2.19, 2.22, 2.26, 2.29 and 2.64 Å; nearest metal Ga at 2.66 Å", "from_the_defect_Å": 1.75, "in_the_perfect_film": "O at 2.10, 2.15, 2.17, 2.21, 2.22 and 2.26 Å; nearest metal Ga at 3.03 Å", "moved_from_there_Å": 0.35, "s_electrons_gained_in_r²SCAN": 0.16, "initial-state_shift_in_r²SCAN_eV": 0.24, "of_which_the_change_from_the_perfect_film_eV": 0.18, "shift_with_the_hole_eV": {"r²SCAN": -0.51, "LAK": -0.5, "HSE06": -0.6}}, {"line": "Ga 2p of atom 69", "is": "a metal with a share of the trapped electrons", "neighbours": "O at 1.89, 1.91, 2.08 and 2.08 Å; nearest metal In at 2.66 Å", "from_the_defect_Å": 1.85, "in_the_perfect_film": "O at 1.87, 1.88, 1.91, 2.03 and 2.07 Å; nearest metal Ga at 2.90 Å", "moved_from_there_Å": 0.11, "s_electrons_gained_in_r²SCAN": 0.08, "initial-state_shift_in_r²SCAN_eV": 0.08, "of_which_the_change_from_the_perfect_film_eV": 0.14, "shift_with_the_hole_eV": {"r²SCAN": -0.53, "LAK": -0.65, "HSE06": -0.63}}], "other_atoms_within_4_Å": {"columns": "the atom (and its neighbours), its distance from the defect in Å, its initial-state shift in r²SCAN, and the change in that from the perfect film, in eV", "rows": ["Ga 71 (4 O, was 5 O) 2.71 0.30 0.48", "O 115 (In3Ga) 2.75 0.25 -0.07", "O 170 (In2Ga) 2.83 -0.48 0.08", "O 87 (In2Ga) 2.91 -0.06 0.42", "O 72 (In3Ga) 2.98 0.22 -0.07", "Ga 55 (4 O) 3.00 -0.04 -0.13", "O 116 (In2Ga) 3.19 -0.49 0.07", "O 91 (In2Ga, was In2Ga2) 3.24 0.08 -0.39", "O 146 (InGa2) 3.24 -0.94 -0.38", "O 176 (In2Ga2) 3.34 0.26 -0.12", "O 150 (In2Ga) 3.58 -0.30 -0.05", "In 42 (5 O) 3.61 -0.42 0.01", "O 126 (InGa3) 3.63 0.16 0.16", "O 147 (In2Ga2) 3.64 -0.23 -0.07", "O 168 (In3Ga) 3.67 -0.32 0.00", "In 21 (6 O) 3.73 0.06 0.12", "O 125 (In2Ga2) 3.88 0.18 -0.04", "Ga 64 (5 O) 4.00 0.01 -0.04"]}, "initial-state_shifts_in_r²SCAN_of_the_cell's_107_O": {"mean_change_from_the_perfect_film_of_the_14_within_4_Å_eV": 0.01, "greatest_eV": {"here": 0.61, "at_the_same_sites_in_the_perfect_film": 0.6}, "number_over_+0.8_eV": {"here": 0, "at_the_same_sites_in_the_perfect_film": 0}}, "mean_seconds_for_one_hole_on_16_vCPUs,_with_the_last_two_starting_from_r²SCAN's_orbitals": {"the start in PBEsol": 290, "r²SCAN": 432, "LAK": 612, "HSE06": 2621}, "run_times": ["r²SCAN ground state, with core levels and field gradients, in VASP, 2 runs (179 to 180 atoms): 697 to 1,107 s each on 16 vCPUs (AMD EPYC, Intel Xeon).", "single points with a core hole in r²SCAN, then LAK, then HSE06, in VASP, 3 runs (179 atoms): 3,677 to 4,327 s each on 16 vCPUs (AMD EPYC, Intel Xeon).", "LAK ground state, with core levels and field gradients, in VASP (179 atoms): 1,147 s on 16 vCPUs (AMD EPYC).", "HSE06 ground state, with core levels and field gradients, in VASP (179 atoms): 3,185 s on 16 vCPUs (AMD EPYC)."]}